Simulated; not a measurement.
{"formula": "CuSiO3·H2O", "space_group": "R-3", "property": "the elastic constants, and the bulk, shear and Young's moduli", "method": {"name": "small strains, starting from the crystal as relaxed in AM05", "program": "VASP 6.6.1", "run_in": "AM05", "as_run": ["VASP strained the relaxed crystal, in AM05."], "in_general": "The cell is strained slightly along each independent direction, its atoms are relaxed, and the elastic constants are read from the stresses, in the ground state's own method and magnetic order. The moduli are Hill's means for a dense polycrystal at 0 K. They say how a perfect crystal gives at first, and nothing of when it yields or breaks. Our DFT code, VASP or ABINIT gives the forces and stresses, and our own scripts fit the constants to them. Outside our DFT code they also relax the atoms, and they correct VASP's stress for its cutoff."}, "notes": ["VASP strained the relaxed crystal, in AM05."], "values": {"bulk_modulus_in_GPa": null, "shear_modulus_in_GPa": null, "Young's_modulus_in_GPa": null}, "structure": {"cell": {"a": 14.628, "c": 7.759}, "sites": [["Cu", "18f", 0.0021, 0.4056, 0.4326], ["H", "18f", 0.0286, 0.1507, 0.9666], ["H", "18f", 0.059, 0.8865, 0.1898], ["Si", "18f", 0.0405, 0.8235, 0.5423], ["O", "18f", 0.0178, 0.7174, 0.4369], ["O", "18f", 0.0458, 0.8669, 0.0669], ["O", "18f", 0.065, 0.5582, 0.3831], ["O", "18f", 0.0727, 0.1808, 0.4154]], "relaxed_in": "AM05", "starting_structure": "a measured one from the Crystallography Open Database"}, "notes_on_the_results": {"notes": ["Stiffness: no result. A strained cell's calculation didn't finish."]}, "run_times": {"this_calculation": ["The learned potential PET-OMat, finite-difference Hessian to precondition DFT's relaxation, 3 runs (48 atoms): 27 to 28 s each on 4 vCPUs (AMD EPYC), summing to 83 s.", "VASP, AM05 relaxation in a fixed cell for the elastic constants, unfinished (48 atoms, 150 k-points, spin-polarised): 5.0 h on 32 vCPUs (AMD EPYC).", "Together these used 160 vCPU-hours."]}}